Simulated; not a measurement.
{"formula": "NaLuSiO4", "space_group": "Pnma", "property": "band gap", "method": {"name": "HSE06, without phonons or spin–orbit coupling, but for the values that name the coupling", "program": "dft"}, "notes": ["Coordinates of k are in the reciprocal axes of the conventional cell."], "caution": "The crystal's structure or ground state is in some doubt; see the notes after the results.", "values": {"band_gap_eV": 6.14, "gap_type": "indirect", "valence_top_at": "zone-boundary point k = (0.5, 0, 0.5)", "conduction_bottom_at": "Γ", "least_direct_gap_eV": 6.2, "least_direct_gap_at": "Γ", "band_gap_with_spin_orbit_eV": 6.04}, "structure": {"cell": {"a": 11, "b": 6.308, "c": 5.095}, "sites": [["Na", "4a", 0, 0, 0], ["Lu", "4c", 0.2206, 0.25, 0.4977], ["Si", "4c", 0.3996, 0.25, 0.0593], ["O", "4c", 0.0388, 0.25, 0.3355], ["O", "4c", 0.3862, 0.25, 0.7449], ["O", "8d", 0.1729, 0.5496, 0.7016]], "relaxed_in": "r²SCAN", "starting_structure": "a calculated one from the Alexandria database"}, "ground_state": {"method": "r²SCAN", "program": "dft", "energy_above_hull_meV_per_atom": 0, "band_gap_eV": 4.96, "magnetic_order": "none"}, "notes_on_the_results": {"notes": ["The gap with spin–orbit coupling is HSE06's, less the 0.10 eV that the coupling takes from the gap in r²SCAN on this structure.", "The remaining notes are on the crystal's structure and ground state.", "Learned potentials relaxed some other structures of this formula and put them higher, and DFT didn't calculate them, so one may still be lower."], "on_the_method": {"known_error": "In our tests on 19 crystals other than halides to which it gave over 6 eV, HSE06 missed the measured gap, mostly an edge of absorption, by 0.65 eV on average, and was usually too narrow."}}, "run_times": {"this_property": ["HSE06 single point with band energies (28 atoms, 18 k-points, bands at 6 k-points): 45 s on 16 vCPUs (Intel Xeon).", "r²SCAN+SOC single point with band energies (28 atoms, 36 k-points, with a search for the band edges over many further k-points): 37 s on 16 vCPUs (Intel Xeon).", "Together these used 22 vCPU-minutes.", "Of these, the runs added for a study of the band edges with spin–orbit coupling (methods run: r²SCAN+SOC) used 9.9 vCPU-minutes.", "A calculation may also rest on runs that weren't added for it."]}}